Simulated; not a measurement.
{"formula": "PdTe", "space_group": "P6_3/mmc", "property": "phonon spectrum", "method": {"name": "harmonic phonons by finite displacements in r²SCAN", "program": "The DFT code for the forces and phonopy 4.13 for the interpolation, with our own scripts for the force constants and sums", "known_error": "In our tests on crystals that r²SCAN makes metals without moments, the entropy at 298 K was typically 2% from the measured one and at worst 13% too low (13 crystals), the highest optical frequency at Γ, without any longitudinal shift, typically 4% and at worst 14% (14), and the zone's boundary wasn't tested."}, "notes": ["The force constants are from frozen waves at 8 distinct wavevectors, on a superlattice that is at least 11 Å across.", "The electrons are smeared by 0.15 eV, which weakens any anomaly that comes from the Fermi surface.", "The sums over the modes are given whether or not the crystal survives to each temperature, and leave out anharmonicity, thermal expansion and the electrons' part.", "The k-points can move a metal's low modes far: in our tests a denser mesh raised one by half in one metal, and made a large imaginary one real in another.", "An instability that the Fermi surface causes between the calculated wavevectors could be missed, as could a weak one to a uniform strain.", "The Debye temperature is that of a Debye spectrum with the same mean frequency, and can lie far from the usual one, which rests on the sound waves.", "The dispersion's lines are in the reciprocal axes of the conventional cell, and run from Γ up to the wave that doubles the primitive cell. A point with * is interpolated, which is least sure for the lowest branches, and can make a real mode imaginary.", "The values leave out spin–orbit coupling."], "caution": "The crystal's structure or ground state is in some doubt; see the notes after the results.", "structure": {"cell": {"a": 4.183, "c": 5.739}, "sites": [["Pd", "2a", 0, 0, 0], ["Te", "2c", "1/3", "2/3", 0.25]], "relaxed_in": "r²SCAN", "starting_structure": "a measured one from the Crystallography Open Database"}, "values": {"has_imaginary_modes": false, "highest_frequency_cm-1": 176, "optical_frequencies_at_gamma_cm-1": [74, 74, 98, 98, 115, 122, 122, 122, 166], "frequencies_at_zone_boundary_cm-1": {"M": [36, 59, 68, 89, 90, 95, 98, 109, 111, 135, 141, 176], "A": [48, 48, 48, 48, 99, 99, 128, 128, 128, 128, 138, 138], "L": [65, 65, 66, 66, 98, 98, 110, 110, 117, 117, 156, 156]}, "dispersion_cm-1": {"(ζ, 0, 0)": {"ζ = 0": [0, 0, 0, 74, 74, 98, 98, 115, 122, 122, 122, 166], "ζ = 1/8*": [17, 19, 44, 74, 78, 101, 102, 112, 122, 126, 128, 167], "ζ = 1/4": [30, 31, 77, 79, 87, 102, 103, 106, 119, 134, 136, 170], "ζ = 3/8*": [35, 45, 78, 91, 93, 96, 96, 107, 114, 137, 139, 174], "ζ = 1/2": [36, 59, 68, 89, 90, 95, 98, 109, 111, 135, 141, 176]}, "(ζ, ζ, 0)": {"ζ = 0": [0, 0, 0, 74, 74, 98, 98, 115, 122, 122, 122, 166], "ζ = 1/6*": [35, 45, 76, 81, 91, 99, 103, 107, 116, 131, 140, 171], "ζ = 1/4": [52, 67, 79, 85, 91, 94, 97, 103, 107, 122, 144, 174], "ζ = 1/3*": [71, 71, 79, 86, 86, 89, 96, 96, 111, 111, 143, 174], "ζ = 1/2": [36, 59, 68, 89, 90, 95, 98, 109, 111, 135, 141, 176]}, "(0, 0, ζ)": {"ζ = 0": [0, 0, 0, 74, 74, 98, 98, 115, 122, 122, 122, 166], "ζ = 1/8*": [16, 16, 30, 68, 68, 104, 104, 116, 121, 123, 123, 163], "ζ = 1/4*": [29, 29, 57, 60, 60, 115, 115, 117, 121, 126, 126, 157], "ζ = 3/8*": [40, 40, 54, 54, 81, 110, 123, 123, 128, 128, 128, 148], "ζ = 1/2": [48, 48, 48, 48, 99, 99, 128, 128, 128, 128, 138, 138]}}, "density_of_states": {"bin_width_cm-1": 10, "percent_of_modes": [0, 0, 1, 2, 4, 7, 6, 7, 7, 13, 15, 10, 8, 6, 5, 3, 3, 2]}, "mean_frequency_cm-1": 100, "mean_frequency_by_element_cm-1": {"Pd": 100, "Te": 100}, "debye_temperature_of_the_mean_frequency_K": 192, "widest_gap_cm-1": 0, "zero_point_energy_meV_per_atom": 18.6, "vibrational_free_energy_meV_per_atom": {"50 K": 17, "100 K": 10, "200 K": -19, "298 K": -61, "600 K": -232, "1000 K": -519}, "vibrational_entropy_J_per_K_mol_atoms": {"50 K": 7.7, "100 K": 19.8, "200 K": 35.5, "298 K": 45.1, "600 K": 62.4, "1000 K": 75.1}, "isochoric_heat_capacity_J_per_K_mol_atoms": {"50 K": 13.4, "100 K": 20.8, "200 K": 23.8, "298 K": 24.4, "600 K": 24.8, "1000 K": 24.9}, "isochoric_specific_heat_at_298_K_J_per_g_K": 0.209, "mean_on_site_force_constant_N_per_m": {"Pd": 71, "Te": 83}, "rms_displacement_along_one_axis_at_298_K_Å": {"Pd": 0.108, "Te": 0.099}, "rms_displacement_along_one_axis_at_0_K_Å": {"Pd": 0.043, "Te": 0.039}, "rms_displacement_by_axis_at_298_K_Å": {"Pd": {"c": 0.093, "perpendicular to c": 0.115}, "Te": {"c": 0.111, "perpendicular to c": 0.093}}}, "measured": ["Measured: Debye temperature 213 K (NiAs-type hexagonal, single crystal, calorimetric, low-temperature specific heat).", "Measured: heat capacity 12.23 cal/(mol K) (298 K).", "Measured: heat capacity 25.59 J/(K·mol of atoms) (298 K).", "Measured: standard entropy 44.8 J/(K·mol of atoms) (hexagonal, 298 K).", "Measured: standard entropy 89.6 J/(mol K) (kotulskite, 298.15 K).", "Measured: standard entropy 89.6 J/(mol K), or 44.8 J/(K·mol of atoms) (hexagonal, 298 K)."], "ground_state": {"method": "r²SCAN", "program": "dft", "energy_above_hull_meV_per_atom": 23, "magnetic_order": "none"}, "notes_on_the_results": {"notes": ["The zone's boundary is listed only where a wave doubles the cell. The softest mode there has 70% of its kinetic energy on Pd and 30% on Te, and moves the atoms mostly perpendicular to c. Pd moves furthest.", "The spectrum has no gap wider than 6 cm⁻¹.", "The remaining notes are on the crystal's structure and ground state.", "Learned potentials relaxed some other structures of this formula and put them higher, and DFT didn't calculate them, so one may still be lower."]}, "run_times": {"this_property": ["r²SCAN single point (4 atoms, 1,920 k-points): 10 s on 4 vCPUs (AMD EPYC).", "r²SCAN single point, 18 runs: from 17 s (4 atoms, 1,920 k-points) to 3.9 min (16 atoms, 480 k-points) on 16 vCPUs, summing to 27 min.", "phonopy, phonon spectrum and thermal properties from given force constants (4 atoms): 2 s on 4 vCPUs (Intel Xeon).", "phonopy, phonon density of states from given force constants (4 atoms): 1 s on 4 vCPUs (Intel Xeon).", "phonopy, phonon dispersion from given force constants (4 atoms): 1 s on 4 vCPUs (Intel Xeon).", "Together these used 7.3 vCPU-hours."]}}